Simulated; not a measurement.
{"formula": "Nb2FeNiSn2", "space_group": "I-42d", "property": "Pockels effect", "method": {"name": "r²SCAN perturbation theory for χ⁽²⁾, the Raman tensors, the Born charges and the vibrations at Γ, in a clamped cell at 0 K and at low optical frequency", "program": "The DFT code, with our own scripts for combining those by Veithen, Gonze and Ghosez's formula", "known_error": "In our tests on three crystals whose gaps in r²SCAN are under 1.5 eV, CdSe's r was 0.9 times the measured one, GaAs's 1.4 times, and CuCl's had the wrong sign."}, "notes": ["r is in Voigt's notation, with x, y and z along a, b and c. Symmetry gives the entries that aren't listed, and all change sign in the inverted crystal.", "Each largest value is over all polarisations of the light and directions of the field. The field's sense, which isn't given, is the one that makes r positive, and its parts' signs follow that.", "A field E changes the refractive index n by −n³rE/2.", "The values leave out spin–orbit coupling.", "The remaining notes are on the crystal's structure and ground state.", "In an intermetallic compound, boride, carbide or silicide of a transition metal, the gap in r²SCAN can be too wide as well as too narrow."], "structure": {"cell": {"a": 5.955, "c": 11.897}, "sites": [["Nb", "8d", 0.2378, 0.25, 0.125], ["Fe", "4a", 0, 0, 0], ["Ni", "4b", 0, 0, 0.5], ["Sn", "8d", 0.745, 0.25, 0.125]], "relaxed_in": "r²SCAN", "starting_structure": "a calculated one from the Open Quantum Materials Database"}, "values": {"largest_r_pm_per_V": 2.78, "largest_n3r_pm_per_V": 331, "largest_n3r_over_the_permittivity_along_the_field_pm_per_V": 8.57, "of_the_largest_r": {"light_polarised": "at θ = 62° from z and φ = 45° from x", "field": "at θ = 41° from z and φ = 45° from x", "electrons_part_pm_per_V": 1.52, "ions_part_pm_per_V": 1.26, "clamped_permittivity_along_the_field": 39.1, "vibrations_that_give_most": [{"frequency_cm-1": 248, "part_pm_per_V": 0.3, "kinetic_energy": "67% on Fe, 21% on Sn and 12% on Nb"}, {"frequency_cm-1": 257, "part_pm_per_V": 0.17, "kinetic_energy": "52% on Ni, 22% on Nb and 20% on Sn"}, {"frequency_cm-1": 257, "part_pm_per_V": 0.16, "kinetic_energy": "59% on Fe, 22% on Ni and 12% on Nb"}]}, "of_the_largest_n3r_over_the_permittivity": {"light_polarised": "at θ = 57° from z and φ = 45° from x", "field": "at θ = 51° from z and φ = 45° from x", "refractive_index": 4.922, "r_pm_per_V": 2.76, "electrons_part_pm_per_V": 1.55, "ions_part_pm_per_V": 1.21, "clamped_permittivity_along_the_field": 38.5, "vibrations_that_give_most": [{"frequency_cm-1": 248, "part_pm_per_V": 0.22, "kinetic_energy": "67% on Fe, 21% on Sn and 12% on Nb"}, {"frequency_cm-1": 257, "part_pm_per_V": 0.21, "kinetic_energy": "59% on Fe, 22% on Ni and 12% on Nb"}]}, "r_pm_per_V": {"r63": 2.68, "r41": 2.22}, "electrons_parts_pm_per_V": {"r63": 1.36, "r41": 1.33}, "ions_parts_pm_per_V": {"r63": 1.32, "r41": 0.89}, "refractive_indices_for_light_polarised": {"across c": 4.909, "along c": 4.955}}, "ground_state": {"method": "r²SCAN", "program": "dft", "energy_above_hull_meV_per_atom": 0, "magnetic_order": "none"}, "notes_on_the_results": {"notes": ["The electrons' response keeps r²SCAN's own gap, which is about 0.6 eV on its k-mesh, though a mesh can miss the band edges. The cell is clamped, as above its acoustic resonances, so the part that a piezoelectric strain adds is left out.", "The product n³r is largest for about the same light and field as r."]}, "run_times": {"this_property": ["r²SCAN DFPT Raman tensors and χ⁽²⁾ with their ground state (12 atoms, 4×4×4 k-mesh, 8×8×8 k-mesh for the density and further k-points of its own for the field's response): 3.5 min on 16 vCPUs (AMD EPYC).", "r²SCAN DFPT Γ-point phonons, permittivity and Born charges with their ground state (12 atoms, 147 k-points, further k-points of its own for the field's response): 80 s on 16 vCPUs (AMD EPYC).", "Together these used 78 vCPU-minutes."]}}